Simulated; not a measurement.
{"formula": "LaNiCuIn2", "space_group": "P4/nmm", "property": "electric field gradients and quadrupole couplings", "method": {"name": "r²SCAN", "program": "our DFT code", "known_error": "In our tests on 74 crystals, 83 quadrupole couplings of various elements lay typically 10% from the measured ones, and within 25% four times in five, though small ones can be far off."}, "notes": ["The gradients are for atoms at rest. Vzz is the tensor's principal value of largest size. A coupling is the size of eQVzz/h, for the isotope's tabulated quadrupole moment Q (Stone, IAEA, INDC(NDS)-0833, 2021). A site's number counts its element's sites in the structure's order.", "Spin–orbit coupling is left out, which can move the gradients at and beside In. In our tests it moved some heavy elements' by next to nothing, and Bi's in Bi₂Se₃ by over half.", "The gradient at Ni is less sure than the known error says. In our repeats of gradients over 0.3 × 10²¹ V/m² that passed our other checks, our DFT code's and VASP's sizes differed by over a quarter at 17 of 48 sites of Ni and 12 of 44 of Ir, against 4% of all others."], "caution": "Some of these results are doubtful; see the notes after them.", "values": {"sites": {"La": {"Vzz_1e21_V_per_m2": 5.25, "asymmetry": 0.0, "isotope": "139La", "quadrupole_coupling_size_MHz": 26.1, "highest_NQR_line_MHz": 5.6}, "Ni": {"Vzz_1e21_V_per_m2": -0.16, "asymmetry": 0.0, "isotope": "61Ni", "quadrupole_coupling_size_MHz": 0.609, "highest_NQR_line_MHz": 0.305}, "Cu": {"Vzz_1e21_V_per_m2": 1.12, "asymmetry": 0.0, "Vzz_axis": "along c", "isotope": "63Cu", "quadrupole_coupling_size_MHz": 5.95, "highest_NQR_line_MHz": 2.97}, "In1": {"Vzz_1e21_V_per_m2": 0.52, "asymmetry": 0.0, "isotope": "115In", "quadrupole_coupling_size_MHz": 9.73, "highest_NQR_line_MHz": 1.62}, "In2": {"Vzz_1e21_V_per_m2": -1.15, "asymmetry": 0.0, "isotope": "115In", "quadrupole_coupling_size_MHz": 21.5, "highest_NQR_line_MHz": 3.58}}}, "structure": {"origin_choice": 2, "cell": {"a": 4.575, "c": 10.049}, "sites": [["La", "2c", 0.25, 0.25, 0.24], ["Ni", "2c", 0.25, 0.25, 0.6232], ["Cu", "2a", 0.75, 0.25, 0], ["In", "2b", 0.75, 0.25, 0.5], ["In", "2c", 0.25, 0.25, 0.8712]], "relaxed_in": "r²SCAN", "starting_structure": "a calculated one from the Open Quantum Materials Database"}, "ground_state": {"method": "r²SCAN", "program": "our DFT code", "energy_above_hull_meV_per_atom": 58, "magnetic_order": "none"}, "notes_on_the_results": {"notes": ["By Löwdin's projections, Cu's d orbitals hold 9.74 electrons, and dxy + dx²−y² − (dxz + dyz)/2 − dz² is +0.01, with z along the axis of Vzz. These counts move charge from anions to cations, so they compare only between sites with like neighbours, and to about 0.03 electron. A positive imbalance makes Vzz more positive, but uneven p orbitals, which aren't counted, often outweigh it.", "At La, Ni, In1 and In2, a coarser mesh of k-points may change the gradient by up to a quarter, or by 0.04 × 10²¹ V/m² where it is small."]}, "run_times": {"this_property": ["Our DFT code, r²SCAN single point with electric field gradients, 2 runs (10 atoms): 12 s (968 k-points) and 26 s (1,960 k-points) on 16 vCPUs (AMD EPYC).", "Our DFT code, r²SCAN single point (10 atoms, 432 k-points): 53 s on 4 vCPUs (Intel Xeon).", "Together these used 14 vCPU-minutes."]}}